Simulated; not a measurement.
{"material": "Ru₂Si on N-terminated diamond(110)", "family": "contacts to diamond", "design": {"semiconductor": "diamond", "face": "(110)", "contact": "Ru2Si", "termination": "N"}, "name": "Ru₂Si on N-terminated diamond(110)", "semiconductor": "diamond", "semiconductor_face": "(110)", "contact": "Ru2Si", "contact_structure": "Co₂Si type", "contact_space_group": "Pnma", "spin": "none, so any magnetic order is left out", "terminating_element": "N", "segregated_element": null, "method": "Periodic cells of alternating semiconductor and contact, each with two interfaces and its own orientation of the contact, which takes the strain. The learned potential PET-MAD chose each cell's endings and arrangement. Our DFT code then relaxed all but the semiconductor's middle in r²SCAN (PAW, 480 eV). A barrier joins r²SCAN's Fermi level to the bulk's HSE06 band edges through the electrostatic potential in that middle, with spin–orbit coupling in the valence edge. It and the interface energy are means of the cell's two interfaces. The interface energy is against the bulk semiconductor and the strained contact, whose strain energy is the learned potential's, at the chemical potentials given, which are in the middle of any range that is left free, and against the pure element for any added atoms. That with no reservoir has each cell at the potentials that favour it least, of those that the two crystals allow. A relaxation has settled once its forces are under 0.12 eV/Å and the next step promises under 0.03 eV, or once they are under 0.35 eV/Å and two steps have gained under 0.03 eV.", "check_against_measurements": {"summary": "This method failed its comparison with measurements on such contacts. Against published hole barriers of 38 contacts on bare or terminated diamond, it was 0.62 eV off (root mean square), and 0.31 eV too high on average. The difference between two contacts or terminations was 0.66 eV off, which ties with the 0.67 eV of predicting none. Compounds and interface energies are unchecked. That comparison came before terminated faces were made to keep their order, and a rerun of most of those cases was no better. The calculated gap is 5.30 eV, against a measured 5.47 (as quoted by Baumann and Nemanich, Journal of Applied Physics 83, 2072, 1998). So these values are this method's, and aren't known to be a real contact's.", "properties": {}}, "notes": ["every interface is clean and at 0 K; the search lets the outer 3 to 4 Å of each crystal mix, which for a reactive metal can take up most or all of the contact, as that may be only 11 Å thick", "the search is short and can miss the lowest arrangement, and the barriers have no image lowering or band bending", "the k-mesh is shifted to leave out the zone's centre, so states at a band's very edge aren't sampled; a negative barrier means that the Fermi level lies in the band, and its size is rough", "VASP supplied the band edges' small steps from the k-mesh to the true extrema, and the spin–orbit shift", "each face has one terminating atom for each of its outer atoms, and the search favoured arrangements that keep that layer on it under the contact"], "electron_barrier_eV": 2.43, "hole_barrier_eV": 2.86, "hse06_band_gap_eV": 5.3, "interface_energy_J_per_m2": 6.96, "interface_energy_with_no_reservoir_J_per_m2": 7.14, "values_are": "means over the cells", "cells_without_a_result": 0, "barrier_standard_error_eV": 0.12, "barrier_standard_error_is": "from the 0.17 eV by which such a contact's cells usually scatter", "chemical_potentials_against_the_elements_eV": {"C": 0.0, "Ru": -0.3, "Si": -0.6}, "cells": [{"contact_face": "(100)", "contact_strains_percent": [-3.7, -5.7], "area_angstrom2": 53.8, "formula": "C156N24Ru40Si24", "electron_barrier_eV": 2.45, "hole_barrier_eV": 2.85, "interface_energy_J_per_m2": 6.39, "k_mesh": [4, 4, 1], "largest_force_eV_per_angstrom": 0.28, "relaxation_settled": true, "thickest_mixed_layer_angstrom": 0.0, "contact_atoms": 64, "contact_atoms_over_3.6_angstrom_from_the_semiconductors": 54, "structure_from_the_learned_potential": {"lattice_angstrom": [[0.0, 7.121, 0.0], [-7.553, 0.0, 0.0], [-1.678, -0.359, 35.651]], "species": ["Si", "Si", "Si", "Si", "Ru", "Ru", "Ru", "Ru", "Ru", "Ru", "Ru", "Ru", "Si", "Si", "Si", "Si", "N", "N", "N", "N", "N", "N", "N", "N", "N", "N", "N", "N", "C", "C", "C", "C", "C", "C", "C", "C", "C", "C", "C", "C", "C", "C", "C", "C", "C", "C", "C", "C", "C", "C", "C", "C", "C", "C", "C", "C", "C", "C", "C", "C", "C", "C", "C", "C", "C", "C", "C", "C", "C", "C", "C", "C", "C", "C", "C", "C", "C", "C", "C", "C", "C", "C", "C", "C", "C", "C", "C", "C", "C", "C", "C", "C", "C", "C", "C", "C", "C", "C", "C", "C", "C", "C", "C", "C", "C", "C", "C", "C", "C", "C", "C", "C", "C", "C", "C", "C", "C", "C", "C", "C", "C", "C", "C", "C", "C", "C", "C", "C", "C", "C", "C", "C", "C", "C", "C", "C", "C", "C", "C", "C", "C", "C", "C", "C", "C", "C", "C", "C", "C", "C", "C", "C", "C", "C", "C", "C", "C", "C", "C", "C", "C", "C", "C", "C", "C", "C", "C", "C", "C", "C", "C", "C", "C", "C", "C", "C", "C", "C", "C", "C", "C", "C", "C", "C", "N", "N", "N", "N", "N", "N", "N", "N", "N", "N", "N", "N", "Si", "Si", "Si", "Ru", "Ru", "Si", "Ru", "Ru", "Ru", "Ru", "Ru", "Ru", "Si", "Si", "Si", "Si", "Ru", "Ru", "Ru", "Ru", "Ru", "Ru", "Ru", "Ru", "Si", "Si", "Si", "Si", "Ru", "Ru", "Ru", "Ru", "Ru", "Ru", "Ru", "Ru", "Si", "Si", "Si", "Si", "Ru", "Ru", "Ru", "Ru", "Ru", "Ru", "Ru", "Ru"], "cartesian_positions_angstrom": [[-2.085, 4.394, -12.87], [-5.772, 4.339, -12.81], [-0.183, 0.845, -12.914], [-3.914, 0.813, -12.75], [-0.143, 5.648, -12.468], [-3.938, 5.666, -12.076], [-0.122, 2.761, -11.46], [-5.936, 0.338, -11.446], [-3.964, 2.883, -11.344], [-1.92, 0.443, -11.33], [-1.643, 4.809, -10.527], [-6.213, 4.771, -10.48], [-0.119, 6.64, -9.981], [-5.816, 2.099, -9.912], [-2.047, 2.428, -9.921], [-3.912, 4.935, -9.877], [-5.913, 1.196, -8.273], [-2.166, 3.243, -8.251], [-0.345, 6.964, -8.23], [-1.205, 4.284, -8.164], [-4.934, 0.161, -8.145], [-4.085, 4.599, -8.145], [-6.341, 4.444, -8.114], [-2.581, 0.002, -8.068], [-1.352, 0.791, -8.071], [-3.693, 0.897, -8.063], [-7.483, 3.552, -8.066], [-5.084, 3.643, -8.034], [-0.096, 6.197, -7.002], [-6.198, 1.838, -6.964], [-6.344, 5.399, -6.97], [-3.871, 5.389, -6.946], [-2.425, 2.611, -6.949], [-5.077, 6.331, -6.931], [-1.313, 5.271, -6.939], [-2.575, 6.201, -6.931], [-3.724, 1.805, -6.906], [-7.501, 2.648, -6.92], [-1.219, 1.704, -6.873], [-4.99, 2.744, -6.861], [-6.29, 0.903, -5.7], [-2.506, 3.553, -5.698], [-0.005, 7.099, -5.691], [-3.784, 4.47, -5.672], [-6.301, 4.48, -5.67], [-5.054, 0.031, -5.662], [-1.27, 4.428, -5.671], [-7.545, 3.548, -5.657], [-2.521, 7.093, -5.648], [-3.77, 0.901, -5.651], [-1.242, 0.855, -5.639], [-5.024, 3.594, -5.632], [-6.3, 1.787, -4.411], [-7.548, 6.221, -4.412], [-6.291, 5.348, -4.405], [-3.774, 5.348, -4.403], [-2.521, 2.669, -4.413], [-5.035, 6.243, -4.41], [-1.258, 5.334, -4.408], [-5.037, 2.68, -4.396], [-3.775, 1.782, -4.398], [-1.258, 1.775, -4.398], [-2.517, 6.225, -4.395], [-7.552, 2.672, -4.4], [0.0, 0.0, -3.147], [-1.259, 4.451, -3.147], [0.0, 3.561, -3.147], [-1.259, 0.89, -3.147], [-5.036, 0.0, -3.147], [-6.294, 4.451, -3.147], [-5.036, 3.561, -3.147], [-6.294, 0.89, -3.147], [-2.518, 0.0, -3.147], [-3.777, 4.451, -3.147], [-2.518, 3.561, -3.147], [-3.777, 0.89, -3.147], [-6.294, 1.78, -1.888], [0.0, 6.231, -1.888], [-6.294, 5.341, -1.888], [0.0, 2.67, -1.888], [-3.777, 1.78, -1.888], [-5.036, 6.231, -1.888], [-3.777, 5.341, -1.888], [-5.036, 2.67, -1.888], [-1.259, 1.78, -1.888], [-2.518, 6.231, -1.888], [-1.259, 5.341, -1.888], [-2.518, 2.67, -1.888], [-5.036, 3.561, -0.629], [-6.294, 0.89, -0.629], [-5.036, 0.0, -0.629], [-6.294, 4.451, -0.629], [-2.518, 3.561, -0.629], [-3.777, 0.89, -0.629], [-2.518, 0.0, -0.629], [-3.777, 4.451, -0.629], [0.0, 3.561, -0.629], [-1.259, 0.89, -0.629], [0.0, 0.0, -0.629], [-1.259, 4.451, -0.629], [-3.777, 5.341, 0.629], [-5.036, 2.67, 0.629], [-3.777, 1.78, 0.629], [-5.036, 6.231, 0.629], [-1.259, 5.341, 0.629], [-2.518, 2.67, 0.629], [-1.259, 1.78, 0.629], [-2.518, 6.231, 0.629], [-6.294, 5.341, 0.629], [-7.553, 2.67, 0.629], [-6.294, 1.78, 0.629], [-7.553, 6.231, 0.629], [-2.518, 0.0, 1.888], [-3.777, 4.451, 1.888], [-2.518, 3.561, 1.888], [-3.777, 0.89, 1.888], [0.0, 0.0, 1.888], [-1.259, 4.451, 1.888], [0.0, 3.561, 1.888], [-1.259, 0.89, 1.888], [-5.036, 0.0, 1.888], [-6.294, 4.451, 1.888], [-5.036, 3.561, 1.888], [-6.294, 0.89, 1.888], [-1.259, 1.78, 3.147], [-2.518, 6.231, 3.147], [-1.259, 5.341, 3.147], [-2.518, 2.67, 3.147], [-6.294, 1.78, 3.147], [-7.553, 6.231, 3.147], [-6.294, 5.341, 3.147], [-7.553, 2.67, 3.147], [-3.777, 1.78, 3.147], [-5.036, 6.231, 3.147], [-3.777, 5.341, 3.147], [-5.036, 2.67, 3.147], [-3.771, 4.45, 4.395], [-6.301, 0.892, 4.396], [-5.036, 0.003, 4.389], [-5.035, 3.559, 4.395], [-6.296, 4.449, 4.398], [-3.771, 0.888, 4.398], [-0.006, -0.0, 4.406], [-2.513, 3.561, 4.406], [-0.003, 3.564, 4.41], [-1.262, 4.45, 4.418], [-2.511, 0.003, 4.413], [-1.256, 0.893, 4.418], [-5.034, 6.227, 5.626], [-5.035, 2.664, 5.638], [-6.302, 1.783, 5.642], [-3.772, 5.339, 5.642], [-6.297, 5.342, 5.647], [-3.77, 1.783, 5.647], [-0.004, 6.232, 5.671], [-2.509, 2.672, 5.67], [-0.009, 2.678, 5.674], [-2.516, 6.236, 5.681], [-1.258, 1.782, 5.692], [-1.261, 5.349, 5.694], [-5.039, 7.108, 6.865], [-6.285, 0.88, 6.878], [-3.785, 4.436, 6.879], [-5.033, 3.548, 6.88], [-6.3, 4.455, 6.901], [-3.777, 0.902, 6.9], [-0.009, 7.109, 6.934], [-2.507, 3.548, 6.942], [-7.545, 3.577, 6.956], [-2.533, 0.028, 6.967], [-1.251, 0.903, 6.985], [-1.268, 4.465, 6.991], [-3.823, 5.328, 8.089], [-6.247, 1.767, 8.104], [-5.075, 6.22, 8.105], [-4.997, 2.66, 8.125], [-6.304, 5.325, 8.169], [-3.771, 1.752, 8.182], [-7.454, 2.684, 8.205], [-2.612, 6.249, 8.219], [-0.012, 6.238, 8.24], [-2.503, 2.681, 8.254], [-1.172, 1.818, 8.301], [-1.349, 5.388, 8.328], [-5.128, 0.026, 9.254], [-3.861, 4.434, 9.265], [-6.225, 0.881, 9.28], [-4.972, 3.553, 9.301], [-3.964, 0.829, 9.356], [-7.398, 0.096, 9.36], [-6.164, 4.376, 9.355], [-2.622, 3.656, 9.395], [-7.19, 3.423, 9.43], [-0.884, 1.007, 9.506], [-2.994, 6.945, 9.545], [-1.631, 4.627, 9.565], [-3.73, 5.693, 10.93], [-1.752, 0.504, 11.002], [-0.017, 3.329, 11.163], [-1.515, 5.214, 11.586], [-6.076, 5.32, 11.594], [-5.587, 0.534, 12.086], [-1.661, 2.376, 12.589], [-5.798, 2.768, 12.656], [-3.432, 7.12, 12.848], [-0.131, 7.048, 12.957], [-3.751, 4.368, 13.053], [-7.535, 4.458, 13.689], [-3.68, 2.197, 13.986], [-5.548, 5.652, 13.98], [0.033, 2.096, 14.202], [-1.934, 5.59, 14.17], [-1.852, 0.795, 14.861], [-5.546, 0.846, 14.597], [-1.966, 3.485, 15.433], [-5.478, 3.551, 15.377], [-3.771, 6.096, 15.594], [-7.444, 6.34, 15.646], [-3.753, 1.694, 16.417], [-7.472, 1.853, 16.517], [-3.715, 4.018, 16.975], [-7.506, 4.19, 16.671], [-1.81, 0.568, 17.241], [-5.636, 0.445, 17.01], [-1.833, 5.35, 17.526], [-5.604, 5.266, 17.534], [-1.885, 2.695, 18.348], [-5.56, 2.552, 18.384], [-3.783, 7.09, 18.536], [-7.438, 7.03, 18.548], [-3.727, 4.39, 19.315], [-7.489, 4.315, 19.162], [-3.709, 2.086, 19.867], [-7.511, 2.055, 19.783], [-1.82, 5.614, 19.941], [-5.618, 5.665, 19.88], [-1.836, 0.787, 20.42], [-5.614, 0.829, 20.513], [-1.786, 3.535, 21.196], [-5.63, 3.618, 21.241], [-3.8, 6.12, 21.422], [-7.443, 6.036, 21.346], [-3.753, 1.798, 22.226], [-7.475, 1.749, 22.175]]}, "structure_relaxed_in_r2scan": {"lattice_angstrom": [[0.0, 7.121, 0.0], [-7.553, 0.0, 0.0], [-1.702, -0.257, 35.925]], "species": ["Si", "Si", "Si", "Si", "Ru", "Ru", "Ru", "Ru", "Ru", "Ru", "Ru", "Ru", "Si", "Si", "Si", "Si", "N", "N", "N", "N", "N", "N", "N", "N", "N", "N", "N", "N", "C", "C", "C", "C", "C", "C", "C", "C", "C", "C", "C", "C", "C", "C", "C", "C", "C", "C", "C", "C", "C", "C", "C", "C", "C", "C", "C", "C", "C", "C", "C", "C", "C", "C", "C", "C", "C", "C", "C", "C", "C", "C", "C", "C", "C", "C", "C", "C", "C", "C", "C", "C", "C", "C", "C", "C", "C", "C", "C", "C", "C", "C", "C", "C", "C", "C", "C", "C", "C", "C", "C", "C", "C", "C", "C", "C", "C", "C", "C", "C", "C", "C", "C", "C", "C", "C", "C", "C", "C", "C", "C", "C", "C", "C", "C", "C", "C", "C", "C", "C", "C", "C", "C", "C", "C", "C", "C", "C", "C", "C", "C", "C", "C", "C", "C", "C", "C", "C", "C", "C", "C", "C", "C", "C", "C", "C", "C", "C", "C", "C", "C", "C", "C", "C", "C", "C", "C", "C", "C", "C", "C", "C", "C", "C", "C", "C", "C", "C", "C", "C", "C", "C", "C", "C", "C", "C", "N", "N", "N", "N", "N", "N", "N", "N", "N", "N", "N", "N", "Si", "Si", "Si", "Ru", "Ru", "Si", "Ru", "Ru", "Ru", "Ru", "Ru", "Ru", "Si", "Si", "Si", "Si", "Ru", "Ru", "Ru", "Ru", "Ru", "Ru", "Ru", "Ru", "Si", "Si", "Si", "Si", "Ru", "Ru", "Ru", "Ru", "Ru", "Ru", "Ru", "Ru", "Si", "Si", "Si", "Si", "Ru", "Ru", "Ru", "Ru", "Ru", "Ru", "Ru", "Ru"], "cartesian_positions_angstrom": [[-2.085, 4.302, -12.849], [-5.786, 4.328, -12.874], [-0.178, 0.782, -12.918], [-3.918, 0.792, -12.847], [-0.171, 5.615, -12.421], [-3.923, 5.63, -12.155], [-0.11, 2.714, -11.515], [-5.9, 0.284, -11.475], [-3.953, 2.862, -11.375], [-1.966, 0.433, -11.352], [-1.662, 4.776, -10.493], [-6.17, 4.704, -10.505], [-0.116, 6.607, -10.015], [-5.856, 2.049, -9.987], [-2.019, 2.406, -9.994], [-3.907, 4.992, -9.925], [-5.912, 1.192, -8.274], [-2.164, 3.219, -8.251], [-0.34, 6.959, -8.225], [-1.222, 4.266, -8.184], [-4.941, 0.164, -8.154], [-4.094, 4.621, -8.165], [-6.352, 4.432, -8.102], [-2.587, 0.006, -8.05], [-1.348, 0.773, -8.074], [-3.696, 0.9, -8.056], [-7.49, 3.544, -8.063], [-5.07, 3.659, -8.048], [-0.1, 6.187, -7.008], [-6.186, 1.839, -6.98], [-6.344, 5.39, -6.962], [-3.874, 5.392, -6.962], [-2.411, 2.606, -6.954], [-5.083, 6.342, -6.936], [-1.32, 5.252, -6.951], [-2.574, 6.203, -6.924], [-3.718, 1.804, -6.902], [-7.499, 2.644, -6.92], [-1.208, 1.684, -6.888], [-4.978, 2.758, -6.877], [-6.28, 0.901, -5.707], [-2.51, 3.551, -5.696], [-0.002, 7.104, -5.698], [-3.784, 4.473, -5.681], [-6.305, 4.474, -5.669], [-5.047, 0.03, -5.654], [-1.272, 4.422, -5.672], [-7.546, 3.545, -5.66], [-2.523, 7.097, -5.643], [-3.767, 0.906, -5.643], [-1.239, 0.852, -5.639], [-5.02, 3.598, -5.638], [-6.299, 1.79, -4.42], [-7.55, 6.224, -4.42], [-6.298, 5.342, -4.409], [-3.768, 5.348, -4.409], [-2.517, 2.667, -4.414], [-5.039, 6.235, -4.405], [-1.261, 5.333, -4.411], [-5.033, 2.684, -4.4], [-3.774, 1.786, -4.395], [-1.253, 1.773, -4.399], [-2.515, 6.229, -4.395], [-7.553, 2.675, -4.402], [0.0, 0.0, -3.147], [-1.259, 4.451, -3.147], [0.0, 3.561, -3.147], [-1.259, 0.89, -3.147], [-5.036, 0.0, -3.147], [-6.294, 4.451, -3.147], [-5.036, 3.561, -3.147], [-6.294, 0.89, -3.147], [-2.518, 0.0, -3.147], [-3.777, 4.451, -3.147], [-2.518, 3.561, -3.147], [-3.777, 0.89, -3.147], [-6.294, 1.78, -1.888], [0.0, 6.231, -1.888], [-6.294, 5.341, -1.888], [0.0, 2.67, -1.888], [-3.777, 1.78, -1.888], [-5.036, 6.231, -1.888], [-3.777, 5.341, -1.888], [-5.036, 2.67, -1.888], [-1.259, 1.78, -1.888], [-2.518, 6.231, -1.888], [-1.259, 5.341, -1.888], [-2.518, 2.67, -1.888], [-5.036, 3.561, -0.629], [-6.294, 0.89, -0.629], [-5.036, 0.0, -0.629], [-6.294, 4.451, -0.629], [-2.518, 3.561, -0.629], [-3.777, 0.89, -0.629], [-2.518, 0.0, -0.629], [-3.777, 4.451, -0.629], [0.0, 3.561, -0.629], [-1.259, 0.89, -0.629], [0.0, 0.0, -0.629], [-1.259, 4.451, -0.629], [-3.777, 5.341, 0.629], [-5.036, 2.67, 0.629], [-3.777, 1.78, 0.629], [-5.036, 6.231, 0.629], [-1.259, 5.341, 0.629], [-2.518, 2.67, 0.629], [-1.259, 1.78, 0.629], [-2.518, 6.231, 0.629], [-6.294, 5.341, 0.629], [-7.553, 2.67, 0.629], [-6.294, 1.78, 0.629], [-7.553, 6.231, 0.629], [-2.518, 0.0, 1.888], [-3.777, 4.451, 1.888], [-2.518, 3.561, 1.888], [-3.777, 0.89, 1.888], [0.0, 0.0, 1.888], [-1.259, 4.451, 1.888], [0.0, 3.561, 1.888], [-1.259, 0.89, 1.888], [-5.036, 0.0, 1.888], [-6.294, 4.451, 1.888], [-5.036, 3.561, 1.888], [-6.294, 0.89, 1.888], [-1.259, 1.78, 3.147], [-2.518, 6.231, 3.147], [-1.259, 5.341, 3.147], [-2.518, 2.67, 3.147], [-6.294, 1.78, 3.147], [-7.553, 6.231, 3.147], [-6.294, 5.341, 3.147], [-7.553, 2.67, 3.147], [-3.777, 1.78, 3.147], [-5.036, 6.231, 3.147], [-3.777, 5.341, 3.147], [-5.036, 2.67, 3.147], [-3.769, 4.448, 4.398], [-6.296, 0.89, 4.393], [-5.035, -0.0, 4.393], [-5.04, 3.561, 4.398], [-6.304, 4.448, 4.4], [-3.774, 0.888, 4.399], [-0.002, 0.001, 4.407], [-2.509, 3.56, 4.408], [-0.008, 3.56, 4.411], [-1.259, 4.453, 4.417], [-2.516, -0.001, 4.415], [-1.26, 0.889, 4.417], [-5.035, 6.223, 5.63], [-5.036, 2.661, 5.639], [-6.301, 1.777, 5.639], [-3.772, 5.336, 5.65], [-6.3, 5.34, 5.65], [-3.77, 1.783, 5.649], [-0.011, 6.227, 5.667], [-2.508, 2.667, 5.667], [-0.002, 2.676, 5.678], [-2.514, 6.235, 5.686], [-1.252, 1.782, 5.692], [-1.264, 5.338, 5.695], [-5.038, 7.115, 6.86], [-6.288, 0.88, 6.875], [-3.781, 4.434, 6.891], [-5.027, 3.546, 6.88], [-6.3, 4.449, 6.902], [-3.771, 0.904, 6.901], [-0.009, 7.102, 6.929], [-2.508, 3.537, 6.943], [-7.547, 3.576, 6.956], [-2.528, 0.035, 6.962], [-1.243, 0.906, 6.982], [-1.271, 4.457, 6.988], [-3.819, 5.33, 8.107], [-6.249, 1.76, 8.11], [-5.074, 6.228, 8.098], [-4.998, 2.668, 8.137], [-6.302, 5.315, 8.168], [-3.773, 1.749, 8.193], [-7.456, 2.687, 8.22], [-2.613, 6.261, 8.222], [-0.012, 6.233, 8.24], [-2.489, 2.672, 8.267], [-1.166, 1.811, 8.312], [-1.36, 5.389, 8.314], [-5.132, 0.024, 9.247], [-3.848, 4.423, 9.288], [-6.233, 0.866, 9.274], [-4.966, 3.566, 9.307], [-3.965, 0.816, 9.37], [-7.41, 0.078, 9.356], [-6.165, 4.379, 9.362], [-2.591, 3.647, 9.399], [-7.162, 3.415, 9.451], [-0.889, 0.992, 9.503], [-2.993, 6.928, 9.554], [-1.62, 4.622, 9.539], [-3.667, 5.636, 10.96], [-1.739, 0.56, 11.042], [0.066, 3.354, 11.239], [-1.506, 5.189, 11.613], [-5.907, 5.346, 11.639], [-5.731, 0.628, 12.185], [-1.743, 2.428, 12.549], [-5.637, 2.863, 12.771], [-3.539, 7.155, 12.817], [-0.242, 7.07, 12.912], [-3.61, 4.375, 13.187], [-7.548, 4.402, 13.601], [-3.689, 2.212, 14.166], [-5.563, 5.662, 14.014], [0.006, 2.107, 14.151], [-1.917, 5.676, 14.257], [-1.872, 0.855, 14.834], [-5.599, 0.839, 14.669], [-1.864, 3.626, 15.546], [-5.609, 3.669, 15.505], [-3.794, 6.095, 15.668], [-7.478, 6.084, 15.663], [-3.773, 1.798, 16.515], [-7.484, 1.797, 16.488], [-3.756, 4.077, 17.077], [-7.511, 4.062, 17.055], [-1.85, 0.53, 17.168], [-5.637, 0.485, 17.103], [-1.854, 5.364, 17.706], [-5.64, 5.348, 17.7], [-1.848, 2.55, 18.496], [-5.637, 2.519, 18.534], [-3.748, 7.209, 18.646], [-7.521, 7.206, 18.668], [-3.743, 4.395, 19.442], [-7.524, 4.389, 19.431], [-3.735, 2.129, 20.031], [-7.527, 2.125, 20.042], [-1.856, 5.678, 20.099], [-5.634, 5.696, 20.053], [-1.863, 0.827, 20.676], [-5.622, 0.841, 20.664], [-1.87, 3.66, 21.497], [-5.63, 3.709, 21.469], [-3.784, 6.076, 21.612], [-7.481, 6.095, 21.599], [-3.768, 1.826, 22.405], [-7.506, 1.817, 22.392]]}}, {"contact_face": "(010)", "contact_strains_percent": [-3.7, -4.3], "area_angstrom2": 35.9, "formula": "C104N16Ru28Si14", "electron_barrier_eV": 2.42, "hole_barrier_eV": 2.88, "interface_energy_J_per_m2": 7.52, "k_mesh": [6, 4, 1], "largest_force_eV_per_angstrom": 0.279, "relaxation_settled": true, "thickest_mixed_layer_angstrom": 0.0, "contact_atoms": 42, "contact_atoms_over_3.6_angstrom_from_the_semiconductors": 32, "structure_from_the_learned_potential": {"lattice_angstrom": [[5.035, 0.0, 0.0], [0.0, 7.121, 0.0], [-0.017, -0.007, 34.321]], "species": ["Ru", "Ru", "Ru", "Si", "Ru", "Si", "Si", "Ru", "Ru", "Si", "Ru", "Ru", "N", "N", "N", "N", "N", "N", "N", "N", "C", "C", "C", "C", "C", "C", "C", "C", "C", "C", "C", "C", "C", "C", "C", "C", "C", "C", "C", "C", "C", "C", "C", "C", "C", "C", "C", "C", "C", "C", "C", "C", "C", "C", "C", "C", "C", "C", "C", "C", "C", "C", "C", "C", "C", "C", "C", "C", "C", "C", "C", "C", "C", "C", "C", "C", "C", "C", "C", "C", "C", "C", "C", "C", "C", "C", "C", "C", "C", "C", "C", "C", "C", "C", "C", "C", "C", "C", "C", "C", "C", "C", "C", "C", "C", "C", "C", "C", "C", "C", "C", "C", "C", "C", "C", "C", "C", "C", "C", "C", "C", "C", "C", "C", "N", "N", "N", "N", "N", "N", "N", "N", "Ru", "Ru", "Si", "Ru", "Ru", "Si", "Si", "Ru", "Si", "Ru", "Ru", "Ru", "Ru", "Si", "Ru", "Ru", "Si", "Ru", "Si", "Si", "Ru", "Ru", "Ru", "Ru", "Ru", "Si", "Ru", "Ru", "Si", "Ru"], "cartesian_positions_angstrom": [[2.503, 6.171, -12.469], [3.608, 1.732, -12.315], [1.028, 1.305, -12.329], [2.766, 3.86, -12.273], [0.399, 4.0, -12.282], [4.91, 6.358, -12.114], [2.409, 0.396, -10.593], [3.75, 5.084, -10.253], [2.185, 2.773, -10.197], [4.82, 2.998, -10.149], [4.599, 0.703, -9.848], [1.229, 5.607, -9.81], [0.448, 6.846, -8.31], [3.984, 4.501, -8.19], [2.212, 3.468, -8.17], [4.777, 3.468, -8.164], [1.496, 4.548, -8.128], [3.598, 1.005, -8.093], [1.35, 0.789, -8.035], [2.582, 0.115, -7.976], [0.109, 6.188, -6.988], [3.862, 5.34, -6.972], [4.948, 2.665, -6.942], [3.699, 1.802, -6.932], [2.424, 2.684, -6.918], [1.197, 1.748, -6.911], [1.362, 5.318, -6.882], [2.604, 6.25, -6.886], [5.047, 0.003, -5.705], [3.799, 4.453, -5.68], [5.037, 3.557, -5.676], [2.517, 3.562, -5.665], [3.764, 0.895, -5.664], [1.285, 4.442, -5.643], [1.247, 0.892, -5.648], [2.534, 7.114, -5.632], [5.035, 6.227, -4.421], [3.778, 5.344, -4.408], [2.515, 2.667, -4.403], [5.031, 2.671, -4.403], [1.256, 5.342, -4.395], [3.776, 1.78, -4.406], [1.251, 1.78, -4.399], [2.518, 6.228, -4.395], [0.0, 0.0, -3.147], [3.777, 4.451, -3.147], [0.0, 3.561, -3.147], [3.777, 0.89, -3.147], [2.518, 0.0, -3.147], [1.259, 4.451, -3.147], [2.518, 3.561, -3.147], [1.259, 0.89, -3.147], [1.259, 1.78, -1.888], [0.0, 6.231, -1.888], [1.259, 5.341, -1.888], [0.0, 2.67, -1.888], [3.777, 1.78, -1.888], [2.518, 6.231, -1.888], [3.777, 5.341, -1.888], [2.518, 2.67, -1.888], [2.518, 3.561, -0.629], [1.259, 0.89, -0.629], [2.518, 0.0, -0.629], [1.259, 4.451, -0.629], [0.0, 3.561, -0.629], [3.777, 0.89, -0.629], [0.0, 0.0, -0.629], [3.777, 4.451, -0.629], [3.777, 5.341, 0.629], [2.518, 2.67, 0.629], [3.777, 1.78, 0.629], [2.518, 6.231, 0.629], [1.259, 5.341, 0.629], [0.0, 2.67, 0.629], [1.259, 1.78, 0.629], [0.0, 6.231, 0.629], [0.0, 0.0, 1.888], [3.777, 4.451, 1.888], [0.0, 3.561, 1.888], [3.777, 0.89, 1.888], [2.518, 0.0, 1.888], [1.259, 4.451, 1.888], [2.518, 3.561, 1.888], [1.259, 0.89, 1.888], [1.259, 1.78, 3.147], [0.0, 6.231, 3.147], [1.259, 5.341, 3.147], [0.0, 2.67, 3.147], [3.777, 1.78, 3.147], [2.518, 6.231, 3.147], [3.777, 5.341, 3.147], [2.518, 2.67, 3.147], [2.518, 0.002, 4.395], [1.258, 0.892, 4.401], [1.258, 4.453, 4.402], [3.782, 4.449, 4.409], [3.776, 0.893, 4.406], [2.52, 3.563, 4.407], [0.003, 3.56, 4.409], [-0.003, 0.005, 4.409], [2.52, 6.23, 5.642], [1.256, 1.779, 5.658], [1.258, 5.339, 5.662], [3.779, 1.78, 5.665], [-0.001, 2.669, 5.666], [2.519, 2.668, 5.662], [3.78, 5.34, 5.672], [5.035, 6.229, 5.676], [2.535, 7.11, 6.885], [1.247, 0.885, 6.901], [1.27, 4.441, 6.913], [3.766, 0.89, 6.917], [2.5, 3.558, 6.928], [5.025, 3.556, 6.937], [3.784, 4.449, 6.942], [0.013, 0.001, 6.962], [2.596, 6.245, 8.138], [1.354, 5.321, 8.147], [1.198, 1.741, 8.164], [2.42, 2.676, 8.178], [3.7, 1.804, 8.182], [4.953, 2.66, 8.202], [3.857, 5.344, 8.227], [0.102, 6.188, 8.243], [2.574, 0.111, 9.227], [1.346, 0.785, 9.29], [3.592, 0.996, 9.336], [1.495, 4.542, 9.385], [4.766, 3.474, 9.415], [2.221, 3.469, 9.424], [3.963, 4.501, 9.442], [0.442, 6.847, 9.564], [1.222, 5.606, 11.069], [4.578, 0.705, 11.101], [4.814, 2.998, 11.386], [2.179, 2.769, 11.453], [3.739, 5.081, 11.504], [2.395, 0.394, 11.848], [4.898, 6.355, 13.364], [1.012, 1.3, 13.582], [2.746, 3.853, 13.532], [3.592, 1.725, 13.575], [0.38, 3.995, 13.539], [2.492, 6.167, 13.722], [1.118, 5.318, 15.841], [2.026, 0.372, 15.72], [3.677, 4.76, 15.706], [4.407, 0.231, 15.646], [4.641, 2.638, 15.595], [1.946, 2.742, 15.67], [0.056, 6.193, 17.786], [2.593, 3.921, 17.787], [0.995, 1.214, 17.79], [2.784, 6.308, 17.788], [3.536, 1.764, 17.79], [0.232, 3.729, 17.789], [1.118, 5.318, 19.73], [2.026, 0.373, 19.853], [3.678, 4.758, 19.87], [4.406, 0.228, 19.931], [4.642, 2.636, 19.982], [1.948, 2.743, 19.911]]}, "structure_relaxed_in_r2scan": {"lattice_angstrom": [[5.035, 0.0, 0.0], [0.0, 7.121, 0.0], [0.003, 0.002, 34.404]], "species": ["Ru", "Ru", "Ru", "Si", "Ru", "Si", "Si", "Ru", "Ru", "Si", "Ru", "Ru", "N", "N", "N", "N", "N", "N", "N", "N", "C", "C", "C", "C", "C", "C", "C", "C", "C", "C", "C", "C", "C", "C", "C", "C", "C", "C", "C", "C", "C", "C", "C", "C", "C", "C", "C", "C", "C", "C", "C", "C", "C", "C", "C", "C", "C", "C", "C", "C", "C", "C", "C", "C", "C", "C", "C", "C", "C", "C", "C", "C", "C", "C", "C", "C", "C", "C", "C", "C", "C", "C", "C", "C", "C", "C", "C", "C", "C", "C", "C", "C", "C", "C", "C", "C", "C", "C", "C", "C", "C", "C", "C", "C", "C", "C", "C", "C", "C", "C", "C", "C", "C", "C", "C", "C", "C", "C", "C", "C", "C", "C", "C", "C", "N", "N", "N", "N", "N", "N", "N", "N", "Ru", "Ru", "Si", "Ru", "Ru", "Si", "Si", "Ru", "Si", "Ru", "Ru", "Ru", "Ru", "Si", "Ru", "Ru", "Si", "Ru", "Si", "Si", "Ru", "Ru", "Ru", "Ru", "Ru", "Si", "Ru", "Ru", "Si", "Ru"], "cartesian_positions_angstrom": [[2.487, 6.136, -12.529], [3.613, 1.673, -12.34], [1.012, 1.262, -12.369], [2.726, 3.802, -12.324], [0.337, 3.962, -12.312], [4.904, 6.31, -12.2], [2.388, 0.361, -10.632], [3.694, 5.116, -10.331], [2.202, 2.744, -10.232], [4.819, 3.017, -10.141], [4.542, 0.714, -9.851], [1.165, 5.602, -9.834], [0.432, 6.858, -8.326], [3.922, 4.478, -8.185], [2.252, 3.506, -8.187], [4.769, 3.473, -8.176], [1.497, 4.586, -8.157], [3.59, 0.977, -8.062], [1.365, 0.785, -8.053], [2.584, 0.099, -7.964], [0.095, 6.2, -6.994], [3.854, 5.34, -6.967], [4.941, 2.652, -6.962], [3.685, 1.805, -6.93], [2.412, 2.698, -6.936], [1.192, 1.742, -6.926], [1.351, 5.333, -6.906], [2.59, 6.253, -6.878], [5.04, 0.006, -5.7], [3.783, 4.451, -5.684], [5.024, 3.556, -5.687], [2.495, 3.562, -5.671], [3.76, 0.901, -5.657], [1.271, 4.447, -5.662], [1.242, 0.891, -5.652], [2.534, 7.117, -5.626], [5.034, 6.228, -4.421], [3.78, 5.338, -4.411], [2.513, 2.667, -4.407], [5.03, 2.674, -4.411], [1.258, 5.342, -4.405], [3.776, 1.781, -4.404], [1.248, 1.779, -4.402], [2.522, 6.231, -4.392], [0.0, 0.0, -3.147], [3.777, 4.451, -3.147], [0.0, 3.561, -3.147], [3.777, 0.89, -3.147], [2.518, 0.0, -3.147], [1.259, 4.451, -3.147], [2.518, 3.561, -3.147], [1.259, 0.89, -3.147], [1.259, 1.78, -1.888], [0.0, 6.231, -1.888], [1.259, 5.341, -1.888], [0.0, 2.67, -1.888], [3.777, 1.78, -1.888], [2.518, 6.231, -1.888], [3.777, 5.341, -1.888], [2.518, 2.67, -1.888], [2.518, 3.561, -0.629], [1.259, 0.89, -0.629], [2.518, 0.0, -0.629], [1.259, 4.451, -0.629], [0.0, 3.561, -0.629], [3.777, 0.89, -0.629], [0.0, 0.0, -0.629], [3.777, 4.451, -0.629], [3.777, 5.341, 0.629], [2.518, 2.67, 0.629], [3.777, 1.78, 0.629], [2.518, 6.231, 0.629], [1.259, 5.341, 0.629], [0.0, 2.67, 0.629], [1.259, 1.78, 0.629], [0.0, 6.231, 0.629], [0.0, 0.0, 1.888], [3.777, 4.451, 1.888], [0.0, 3.561, 1.888], [3.777, 0.89, 1.888], [2.518, 0.0, 1.888], [1.259, 4.451, 1.888], [2.518, 3.561, 1.888], [1.259, 0.89, 1.888], [1.259, 1.78, 3.147], [0.0, 6.231, 3.147], [1.259, 5.341, 3.147], [0.0, 2.67, 3.147], [3.777, 1.78, 3.147], [2.518, 6.231, 3.147], [3.777, 5.341, 3.147], [2.518, 2.67, 3.147], [2.519, -0.004, 4.399], [1.258, 0.887, 4.401], [1.255, 4.451, 4.407], [3.777, 4.448, 4.407], [3.779, 0.888, 4.401], [2.516, 3.56, 4.41], [-0.001, 3.559, 4.409], [-0.001, -0.004, 4.416], [2.523, 6.226, 5.646], [1.252, 1.775, 5.658], [1.26, 5.339, 5.666], [3.774, 1.776, 5.66], [-0.005, 2.667, 5.668], [2.514, 2.666, 5.669], [3.78, 5.333, 5.671], [5.035, 6.222, 5.686], [2.536, 7.117, 6.878], [1.244, 0.89, 6.911], [1.271, 4.447, 6.924], [3.762, 0.902, 6.919], [2.5, 3.57, 6.928], [5.029, 3.551, 6.942], [3.792, 4.454, 6.949], [0.006, 0.005, 6.961], [2.592, 6.259, 8.135], [1.355, 5.336, 8.165], [1.196, 1.746, 8.182], [2.417, 2.701, 8.191], [3.688, 1.807, 8.193], [4.943, 2.655, 8.22], [3.853, 5.343, 8.231], [0.096, 6.2, 8.254], [2.584, 0.1, 9.225], [1.365, 0.787, 9.309], [3.592, 0.976, 9.322], [1.5, 4.587, 9.417], [4.765, 3.474, 9.435], [2.254, 3.507, 9.443], [3.918, 4.48, 9.446], [0.434, 6.86, 9.585], [1.166, 5.604, 11.093], [4.543, 0.716, 11.11], [4.82, 3.018, 11.398], [2.203, 2.745, 11.49], [3.695, 5.118, 11.59], [2.388, 0.363, 11.89], [4.906, 6.31, 13.46], [1.014, 1.263, 13.628], [2.729, 3.803, 13.582], [3.616, 1.674, 13.599], [0.34, 3.963, 13.569], [2.49, 6.138, 13.787], [1.062, 5.278, 15.873], [2.011, 0.342, 15.775], [3.614, 4.77, 15.773], [4.409, 0.242, 15.711], [4.597, 2.665, 15.615], [1.915, 2.715, 15.696], [0.043, 6.168, 17.831], [2.568, 3.879, 17.832], [1.007, 1.199, 17.831], [2.743, 6.284, 17.831], [3.551, 1.738, 17.831], [0.205, 3.689, 17.83], [1.062, 5.277, 19.788], [2.01, 0.341, 19.888], [3.615, 4.77, 19.889], [4.409, 0.242, 19.952], [4.598, 2.665, 20.046], [1.916, 2.714, 19.967]]}}], "notes_on_the_results": {"notes": ["the search could add or remove atoms at the chemical potentials given, as if from a reservoir, and the interface energy includes what that gained; had the two crystals been their only source, with pure elements left over, the same cells would give 7.14 J/m², or less if those elements reacted in turn"]}, "run_times": ["structure search with the learned potential PET-MAD, 2 runs (162 to 244 atoms): 1,203 to 1,911 s each on 16 vCPUs (AMD EPYC).", "r²SCAN relaxation in our DFT code, 2 runs (162 to 244 atoms): 539 to 540 s each on 16 vCPUs (Intel Xeon).", "r²SCAN single point in our DFT code, 2 runs (162 to 244 atoms): 584 to 1,649 s each on 16 vCPUs (Intel Xeon)."]}